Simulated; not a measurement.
{"property": "capture of carriers at a defect's level", "host": "monoclinic HfO₂", "formula": "HfO2", "space_group": "P2_1/c", "defect": "Mg on a site of Hf next to an interstitial Li", "symbol": "Mg_Hf–Li_i", "level": "(+1/0)", "method": "Every value is calculated by DFT, and not measured, in our plane-wave PAW DFT code. Each is under its method's name: the screened hybrid HSE06; DD-r²SCAN, which is r²SCAN with a share of 1/ε∞ = 0.22 of unscreened exact exchange; the middle-range hybrid HISS; or plain r²SCAN, whose gap is too narrow. The cell has 144 sites, on r²SCAN's lattice, with one mean-value k-point and smooth cutoffs centred on 510 eV (HSE06 and HISS) and 540 eV (DD-r²SCAN and r²SCAN). Each charge's start came from a search of many sites, shapes and spins in r²SCAN and HSE06, on an earlier build. HSE06 relaxed those starts. To find two states that a downhill path joins, one charge's structure is then given the other charge and relaxed. Each method relaxed both states at those spins, and followed each along the line through the minima, with closed shells kept unpolarised. Lower electronic states were searched for at both minima's structures, and not at the other points. The points take a looser SCF tolerance than the default, which moved a test's energy by under 0.2 meV. Where the carrier leaves its orbital on the defect, the difference of the two curves is extended as a straight line. Levels have Kumagai and Oba's correction (Phys. Rev. B 89, 195205), and count from that method's own band edges. The ions beyond the cell are added, as a second vibration that a point charge displaces, to the relaxation energies, Huang–Rhys factors, light, barriers and cross-sections. Cross-sections follow Alkauskas, Yan and Van de Walle (Phys. Rev. B 90, 075202), on each method's anharmonic curves. All take HSE06's electron–phonon coupling with the bands within 26 meV of the edge, uncorrected for the cell's charge, and a point charge's Sommerfeld factor at HSE06's harmonic mean mass. That analysis is by our own code. There is no spin–orbit coupling, dispersion term, vibrational entropy or narrowing of the gap by vibrations.", "lab_check": {"result": "This kind missed most of the marks that were set before it was compared with measurements. Only its levels passed. The figures are HSE06's, mostly for Si, Ge and GaN, and no gate oxide or silicon nitride was checked.", "levels": "Passed in HSE06 and DD-r²SCAN, and missed in the other two. 55 of 57 were found, and missed by 0.13 eV on average (10% of the gap), and by up to 0.67. DD-r²SCAN's missed by 0.13, HISS's by 0.18 and r²SCAN's by 0.28. Differences within a host missed by 0.14 eV, which is 90% of their mean size, though those over 0.2 eV had the right sign in 93% of pairs. The only three in oxides (Ga₂O₃ and ZnO) were all about 0.4 eV too shallow (34 to 71% of their depth). HSE06's gaps of GaN and AlN are 8% too narrow, and the other hybrids' 5 to 16% too wide. Oxides' gaps may be further off.", "relaxation_energies": "Missed. 20 were too large by 0.17 eV on average (53% of the measured mean), as an offset and not a factor, and the other hybrids' were larger still. In GaN about 0.07 eV of that comes from how the measured ones are defined. Changes within a host were good to 28%, and those over 0.1 eV had the right sign in 96% of pairs. Ten phonon energies were 37% too low, largely as they leave out the ions beyond the cell.", "light": "Missed. All 16 energies were too low, by 0.45 eV on average (17%; DD-r²SCAN's missed by 12% and HISS's by 11%) and by up to 1.3 in ZnO, though changes over 0.2 eV within a host all had the right sign. Ten widths in GaN were within 11% on average, but their order was unreliable.", "cross_sections": "Missed badly. 30 of 44 got a value. The 16 that release under three times their relaxation energy were off by a median factor of 10, and by up to 10⁵. The other 14 were off by a median factor of about 6,000, and by up to 10¹⁰ or more, nearly all too low, as were all 7 at attractive centres.", "barriers": "Missed. The cross-sections' own had a value for only 11, which missed by 0.02 eV on average, or as much as their size. Of the 16 classical barriers on the curves, 8 were under 0.1 eV, and the rest were 0.12 to 2.3 eV. So a high barrier or a small cross-section here doesn't show that the real capture is slow."}, "known_error": "A random sample, of 69 levels of 25 defects, was repeated in HSE06 in a cell about twice as large, at one k-point. In gaps over 2 eV the levels moved by 0.3% of the gap on average, the relaxation energies by 1.5% of their mean and the barriers by 5% of theirs. In narrower gaps those were 1.3%, 7% and 27%, the last mostly in a few cases. Cross-sections typically moved under twofold, but at worst by over 10⁵ (in Ge). By the later, fuller set of those repeats, about one in nine distances between the minima, and one in seven Huang–Rhys factors, moved by 10% or more. Searching 26 crossings in all coordinates changed their barriers by about 20% of their mean, and lowered 5 by over 0.1 eV. In a small cell, VASP's HSE06 repeated 172 sums of the two relaxation energies to 0.3% of their mean in the wider gaps, and to 0.5% in the narrower. In one more it ended in another electronic state, and was 55% higher. A barrier that rests on an extended curve is rough. Searching 61 defects again, with three times the random moves, found a lower state at 7 of their 183 stable charges (4%).", "definitions": "Q is the mass-weighted distance along the straight line from the higher charge's minimum (x = 0) to the lower's (x = 1). A charge's relaxation energy is its energy at the other's structure above its own minimum. Its phonon energy is from the cell's curvature along Q about that minimum, and its Huang–Rhys factor counts the phonons in its relaxation. A barrier on the curves is the least classical energy at which the two states meet, with the carrier at its band's edge. Tunnelling or a crossing off the line can make a real activation energy far lower, and a repulsive centre's field adds to it. Marcus's is (released − λ)²/4λ, for the mean relaxation energy λ, where the two are within twofold. A capture is inverted if it releases more than the final charge's relaxation energy. Light's energies are vertical ones, between the level and that band's edge. They're given where they lie in the gap and both charges keep the carrier on the defect, and don't show that it glows. A width is at half height, for a Gaussian. It takes one vibration along the line for all those in the cell, and so is narrower than they would give wherever soft and stiff ones both take part. A cross-section is for direct capture by many phonons alone, into one final structure, and is the coefficient over √(3kT/m), with the density-of-states mass. It leaves out capture through excited or hydrogen-like states, other vibrations, Auger capture and light, so a real one can be far larger. The carrier is taken to be in its band, though many oxides trap holes by themselves. A host's atom between the sites, with an empty site beside it, has sometimes just swung aside by about 1 Å, with its bonds whole. A small v is a vacancy.", "notes_with_values_in_HSE06_unless_they_name_another_method": ["In this host HSE06 traps a hole with no defect, about 0.11 eV from its band's edge. So a defect binds one only by as much as its level is deeper than that.", "Some of these results are doubtful; see the notes after them."], "band_gap_eV": {"HSE06": 5.72, "DD-r²SCAN": 6.58, "HISS": 6.58, "r²SCAN": 4.59}, "level_above_valence_band_eV": {"HSE06": 1.43, "DD-r²SCAN": 1.52, "HISS": 1.77, "r²SCAN": 0.19}, "distance_between_the_minima_u½Å": {"HSE06": 5.31, "DD-r²SCAN": 5.84, "HISS": 5.81, "r²SCAN": 7.37}, "longest_move_of_an_atom_Å": {"HSE06": 0.84, "DD-r²SCAN": 1.08, "HISS": 1.1, "r²SCAN": 1.03}, "part_of_each_relaxation_energy_from_ions_beyond_the_cell_eV": 0.28, "states": [{"charge": 1, "net_spin_μB": 0, "structure_in_HSE06": "One O lies between the sites, with 1 O at 1.46 Å, 1 Li at 1.97 Å, 1 Mg at 2.00 Å and 2 Hf at 2.14 to 2.85 Å. One Li lies between the sites, with 5 O at 1.88 to 2.04 Å, 1 Mg at 2.40 Å and 2 Hf at 2.77 to 2.82 Å. One Mg lies 0.53 Å from a 7-fold site of Hf, with 6 O at 1.94 to 2.34 Å and 1 Li at 2.40 Å. A 3-fold site of O is empty, 1.11 Å from the O, 2.21 Å from the Li and 2.46 Å from the Mg.", "relaxation_is_a_rough_one_from_an_extended_curve_in": "HSE06, DD-r²SCAN, HISS and r²SCAN", "relaxation_energy_eV": {"HSE06": 2.55, "DD-r²SCAN": 2.79, "HISS": 3.62, "r²SCAN": 1.41}, "phonon_energy_meV": {"HSE06": 55, "DD-r²SCAN": 69, "HISS": 76, "r²SCAN": 50}, "Huang_Rhys_factor": {"HSE06": 44.0, "DD-r²SCAN": 40.0, "HISS": 48.0, "r²SCAN": 26.0}}, {"charge": 0, "net_spin_μB": 1, "structure_in_HSE06": "One Li lies between the sites, with 5 O at 1.89 to 2.04 Å, 1 Mg at 2.34 Å and 1 Hf at 2.74 Å. One Mg lies 0.40 Å from a 7-fold site of Hf, with 6 O at 2.00 to 2.31 Å and 1 Li at 2.34 Å. Those two atoms are 2.34 Å apart.", "relaxation_energy_eV": {"HSE06": 4.1, "DD-r²SCAN": 4.46, "HISS": 4.68, "r²SCAN": 4.08}, "phonon_energy_meV": {"HSE06": 27, "DD-r²SCAN": 45, "HISS": 47, "r²SCAN": 42}, "Huang_Rhys_factor": {"HSE06": 150.0, "DD-r²SCAN": 96.0, "HISS": 96.0, "r²SCAN": 95.0}}], "electron_capture": {"reaction": "Mg_Hf–Li_i(+1) + e⁻ → Mg_Hf–Li_i(0)", "centre": "attractive", "energy_released_eV": {"HSE06": 4.29, "DD-r²SCAN": 5.06, "HISS": 4.81, "r²SCAN": 4.39}, "barrier_rests_on_an_extended_curve_in": "HSE06, DD-r²SCAN, HISS and r²SCAN", "barrier_on_the_curves_eV": {"HSE06": 0.0, "DD-r²SCAN": 0.02, "HISS": 0.0, "r²SCAN": 0.01}, "Marcus's_barrier_eV": {"HSE06": 0.07, "DD-r²SCAN": 0.14, "HISS": 0.03}, "emitted_light_eV": {"HSE06": 0.19, "DD-r²SCAN": 0.61, "HISS": 0.13, "r²SCAN": 0.31}, "no_cross_section": "No usable electron–phonon coupling was obtained."}, "hole_capture": {"reaction": "Mg_Hf–Li_i(0) + h⁺ → Mg_Hf–Li_i(+1)", "centre": "neutral", "energy_released_eV": {"HSE06": 1.43, "DD-r²SCAN": 1.52, "HISS": 1.77, "r²SCAN": 0.19}, "Marcus's_barrier_eV": {"HSE06": 0.27, "DD-r²SCAN": 0.31, "HISS": 0.34}, "absorbed_light_that_frees_the_carrier_eV": {"HSE06": 5.53, "DD-r²SCAN": 5.97, "HISS": 6.45, "r²SCAN": 4.27}, "doubts_on_the_cross_section": "The coupling along the line is very weak, as it is where symmetry forbids it, so other vibrations, or a band just past the edge, may carry the capture. The coupling was taken at a minimum beyond the stretch over which the curves follow one orbital, so it may be another orbital's.", "direct_multiphonon_cross_section_at_300_K_cm²": {"HSE06": 1.5e-22, "DD-r²SCAN": "under 1e-24", "HISS": "under 1e-24", "r²SCAN": "under 1e-24"}, "in_HSE06": {"coupling_eV_per_u½Å": 0.0013, "coupling_taken_at": "Mg_Hf–Li_i(+1)", "Sommerfeld_factor_at_300_K": 1.0, "coefficient_at_300_K_cm³_per_s": 9.6e-16, "cross_section_cm²": {"150 K": "under 1e-24", "450 K": 5.1e-21}, "its_activation_energy_near_300_K_eV": 0.26}}, "agreement_between_methods": {"the_level_lies": {"in the gap's lower half": "HSE06, DD-r²SCAN, HISS and r²SCAN"}, "the_lower_barrier_on_the_curves_is": {"the electron's": "HSE06, DD-r²SCAN, HISS and r²SCAN"}, "the_electron's_capture_is": {"inverted": "HSE06, DD-r²SCAN, HISS and r²SCAN"}, "the_hole's_capture_is": {"not inverted": "HSE06, DD-r²SCAN, HISS and r²SCAN"}, "range_of_λ_among_the_hybrids_as_percent_of_its_mean": 22}, "atoms_in_HSE06": {"orbital_that_takes_the_carrier": "By Löwdin's projections at x = 0.5 and one k-point, which can make like atoms differ, it has 44% on O1 (mostly p) and 39% on O2 (mostly p), and 1% on the half of the atoms that is furthest from the defect.", "bonds_and_near_distances_that_change_most_Å_from_+1_to_0": ["Hf2–O1 3.353 → 2.344", "O1–O2 1.461 → 2.288", "O1–Hf3 2.849 → 3.390", "O1–Mg1 2.002 → 2.111", "Hf2–O11 2.114 → 2.214", "Hf4–O2 2.285 → 2.193"], "columns": "atom | place at x = 0, in Å from the defect's middle | move to x = 1, in Å | moments at x = 0 and 1, in μB | Bader charges likewise", "nearest_atoms": ["Mg1 | -0.69 -0.71 1.17 | 0.04 0.12 -0.09 | 0.00 0.00 | 1.75 1.75", "O1 | -0.40 0.66 -0.27 | 0.79 0.19 0.20 | 0.00 0.53 | -0.78 -1.09", "Li1 | 0.48 -0.98 -0.91 | 0.07 0.04 0.02 | 0.00 0.00 | 0.88 0.88", "O2 | -1.67 0.68 -0.99 | -0.02 0.00 -0.01 | 0.00 0.35 | -0.78 -1.18", "O3 | 1.54 -2.37 -1.61 | 0.01 0.00 0.00 | 0.00 0.00 | -1.41 -1.41", "O4 | -1.75 -2.12 1.98 | 0.04 0.04 -0.02 | 0.00 0.00 | -1.45 -1.44", "O5 | -1.23 -1.93 -0.74 | 0.04 0.03 0.01 | 0.00 0.00 | -1.46 -1.46", "O6 | 0.21 0.24 2.66 | -0.03 -0.05 0.08 | 0.00 0.00 | -1.41 -1.40", "O7 | 1.18 -1.46 0.91 | 0.00 -0.07 0.05 | 0.00 0.01 | -1.45 -1.43", "O8 | 1.02 0.13 -2.52 | 0.00 -0.03 -0.04 | 0.00 0.00 | -1.41 -1.40", "O9 | -2.23 0.64 1.76 | 0.04 0.01 -0.02 | 0.00 0.00 | -1.44 -1.45", "Hf1 | -0.13 1.79 -2.06 | -0.02 -0.08 0.08 | 0.00 0.00 | 2.76 2.76", "Hf2 | 2.52 2.20 0.31 | -0.19 -0.07 -0.03 | 0.00 0.03 | 2.73 2.76", "O10 | 1.59 2.69 -1.52 | -0.01 0.04 -0.07 | 0.00 0.00 | -1.38 -1.37", "Hf3 | -2.77 2.11 0.35 | 0.03 -0.03 -0.04 | 0.00 0.00 | 2.77 2.78", "Hf4 | -2.37 -1.00 -2.37 | 0.03 0.07 0.04 | 0.00 0.01 | 2.75 2.76", "O11 | 3.50 3.18 1.91 | -0.06 -0.03 -0.01 | 0.00 0.00 | -1.40 -1.40"]}, "curves_in_HSE06": {"columns": "x | Q in u½Å | the cell's energy in eV above its own minimum, of Mg_Hf–Li_i(+1) | of Mg_Hf–Li_i(0). Brackets mark a point that the curve leaves out, as one charge's electrons are changing their state there or before it, and a dash one that wasn't obtained.", "points": ["-0.40 | -2.10 | 2.657 | –", "-0.31 | -1.65 | 1.449 | –", "-0.22 | -1.18 | 0.639 | –", "-0.14 | -0.73 | 0.216 | (4.453)", "0.00 | 0.00 | 0.000 | (3.815)", "0.12 | 0.66 | 0.127 | 2.845", "0.25 | 1.33 | 0.433 | 1.900", "0.38 | 1.99 | 0.832 | 1.185", "0.50 | 2.66 | 1.256 | 0.684", "0.62 | 3.32 | 1.646 | 0.351", "0.75 | 3.98 | 1.952 | 0.144", "0.88 | 4.65 | 2.129 | 0.034", "1.00 | 5.31 | (2.167) | 0.000", "1.25 | 6.64 | (2.098) | 0.154", "1.47 | 7.78 | (2.415) | 0.762", "1.59 | 8.42 | – | 1.460", "1.71 | 9.08 | – | 2.774"]}, "host_crystal": {"primitive_cell_Å": ["5.1136 0.0000 -0.0068", "0.0000 5.1816 0.0000", "-0.8647 0.0000 5.2237"], "supercell_matrix": [[-1, 2, -1], [1, 2, 1], [2, -1, -1]], "nearest_image_Å": 12.4, "means_over_directions_in_r²SCAN": {"optical_permittivity": 4.55, "static_permittivity": 17.6, "mean_longitudinal_optical_phonon_meV": 83}, "masses_of_one_band_and_valley_in_HSE06": {"electron": {"density_of_states": 1.6, "harmonic_mean": 1.3}, "hole": {"density_of_states": 3.1, "harmonic_mean": 2.7}}}, "notes_on_the_results": {"notes_with_values_in_HSE06_unless_they_name_another_method": ["This Mg_Hf–Li_i(0) lies 0.11 eV above the lowest that was found at that charge, and so is metastable. The level between the two charges' lowest states is at 1.32 eV from the valence band's edge.", "Mg_Hf–Li_i(0) is never the lowest charge (a negative U), by at least 0.31 eV: +1 and -1 are equal at 1.01 eV from the valence band's edge.", "In HSE06, DD-r²SCAN and HISS the carrier changes its orbital on the defect between the minima. The curves keep to one orbital, so barriers beyond that change are less sure.", "In HSE06, DD-r²SCAN, HISS and r²SCAN an atom moves by over 0.6 Å, so one straight vibration describes the change only roughly."]}, "run_times": ["HSE06 relaxation and search for lower electronic states in our DFT code, 4 runs (145 atoms): 35 to 132 s each on one H100.", "HSE06 in our DFT code: both charges' relaxations, the points of both curves, and the searches for lower electronic states (145 atoms): 338 s on one H100.", "HSE06 relaxation of the perfect supercell, and band edges in the primitive cell, in our DFT code (144 atoms): 19 s on one H200.", "HSE06 electron–phonon couplings with the band edges in our DFT code (145 atoms): 70 s on one H100.", "DD-r²SCAN in our DFT code: both charges' relaxations, the points of both curves, and the searches for lower electronic states (145 atoms): 502 s on one H100.", "DD-r²SCAN relaxation of the perfect supercell, and band edges in the primitive cell, in our DFT code (144 atoms): 17 s on one H200.", "HISS in our DFT code: both charges' relaxations, the points of both curves, and the searches for lower electronic states (145 atoms): 568 s on one H100.", "HISS relaxation of the perfect supercell, and band edges in the primitive cell, in our DFT code (144 atoms): 49 s on one H200.", "r²SCAN in our DFT code: both charges' relaxations, the points of both curves, and the searches for lower electronic states (145 atoms): 1,577 s on 32 vCPUs (Intel Xeon 6975P-C).", "r²SCAN relaxation of the perfect supercell, and band edges in the primitive cell, in our DFT code (144 atoms): 20 s on 32 vCPUs (AMD EPYC)."]}